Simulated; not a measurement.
{"material": "amorphous Si₂₁In₁₁Te₆₈", "nominal_atomic_percent": {"In": 11.0, "Si": 21.0, "Te": 68.0}, "how_its_cells_were_made": "A learned potential (a NEP) cooled 6 melts of about 100 atoms (starting temperature 1200 K) at 0.7 K/ps, under 0.3 GPa, and another, PET-MAD, annealed them. VASP, in r²SCAN+rVV10 without spin, then relaxed each glass's atoms and volume at 0 K. The melts were cooled under a load, which was chosen to bring six trial glasses near their measured densities. So fast a quench leaves more disorder than a real glass has, and the composition may really crystallise or unmix.", "cell": "Number 4 of 6. One cell's values scatter about the glass's.", "atoms_in_the_cell": {"In": 12, "Si": 21, "Te": 69}, "structure": {"method": "A learned potential's quench, last relaxed in r²SCAN+rVV10 by our DFT code.", "cubic_cell_side_angstrom": 15.382, "positions_angstrom": {"In": [[13.83, 7.83, 5.94], [3.51, 11.56, 8.05], [8.86, 11.33, 2.01], [13.84, 15.1, 4.95], [13.08, 5.36, 11.36], [11.52, 7.26, 14.16], [10.74, 2.78, 4.56], [10.46, 11.89, 5.14], [4.56, 0.66, 2.22], [14.24, 13.58, 15.04], [6.36, 7.94, 4.25], [14.25, 12.11, 8.08]], "Si": [[1.27, 1.27, 8.0], [4.74, 6.51, 15.32], [8.63, 14.96, 1.16], [10.56, 4.68, 8.48], [6.37, 13.9, 8.61], [0.11, 7.14, 13.45], [6.95, 5.36, 10.27], [12.16, 12.53, 11.77], [5.56, 13.16, 10.73], [3.48, 6.45, 1.96], [3.74, 4.04, 8.73], [15.13, 7.18, 0.42], [11.62, 2.35, 0.9], [3.53, 6.61, 11.71], [2.28, 14.14, 0.14], [1.59, 14.3, 2.38], [8.12, 14.96, 3.51], [7.64, 7.98, 0.08], [1.6, 8.79, 7.45], [9.11, 12.38, 10.6], [6.05, 1.57, 10.73]], "Te": [[13.6, 2.5, 4.47], [1.98, 1.25, 3.17], [9.95, 9.23, 5.97], [6.88, 1.01, 8.46], [14.62, 0.88, 14.12], [8.55, 8.54, 2.39], [5.37, 8.94, 14.79], [3.62, 2.51, 10.85], [13.47, 8.27, 12.36], [5.99, 15.05, 12.35], [12.94, 5.96, 0.73], [11.54, 11.88, 2.56], [10.68, 2.22, 9.16], [2.1, 8.56, 12.52], [3.26, 12.14, 10.79], [3.18, 12.85, 3.72], [5.89, 7.41, 11.31], [14.1, 2.13, 1.54], [15.37, 4.71, 12.78], [7.05, 5.52, 0.15], [7.23, 9.38, 6.48], [6.3, 1.09, 4.27], [13.16, 2.16, 10.37], [2.05, 0.94, 14.25], [0.75, 14.64, 6.63], [7.29, 3.42, 11.89], [3.46, 5.02, 13.66], [12.34, 6.34, 4.23], [9.18, 6.46, 9.74], [0.13, 8.77, 9.57], [7.07, 11.36, 11.68], [11.17, 15.27, 1.17], [10.55, 4.91, 12.64], [6.68, 5.15, 4.3], [5.14, 2.16, 15.31], [4.8, 13.6, 6.73], [10.38, 14.36, 11.51], [3.72, 8.56, 3.37], [13.15, 9.41, 8.19], [11.26, 2.45, 13.77], [7.68, 12.56, 4.32], [10.09, 3.9, 2.09], [2.43, 0.16, 9.96], [8.5, 12.63, 8.18], [8.16, 12.86, 15.22], [2.87, 2.81, 6.72], [15.26, 9.42, 1.58], [4.17, 4.51, 3.4], [14.45, 12.93, 10.79], [12.25, 11.87, 14.19], [6.05, 4.71, 8.0], [4.3, 11.24, 1.73], [7.87, 1.57, 15.16], [4.07, 8.82, 7.89], [9.7, 4.88, 6.15], [2.24, 5.84, 9.64], [1.21, 12.21, 14.42], [9.82, 0.25, 5.23], [12.99, 8.93, 3.23], [12.79, 5.8, 8.61], [12.2, 13.57, 6.74], [14.59, 13.47, 2.63], [1.03, 6.9, 5.94], [14.92, 3.05, 8.4], [9.3, 8.91, 13.83], [4.78, 13.77, 0.31], [10.88, 10.6, 10.7], [1.17, 5.46, 1.64], [1.1, 11.12, 6.51]]}}, "density": {"method": "The volume that VASP's r²SCAN+rVV10 gave after the learned potential's quench.", "known_error": "It was about 4% under the measured density in 32 chalcogenide glasses and films.", "g_per_cm3": 4.91}, "thermal_conductivity": {"method": "Calculated by the harmonic theory of Allen and Feldman, in r²SCAN+rVV10 without spin, by our plane-wave PAW DFT code. That relaxed the cell's atoms again at its volume, to 0.003 eV/Å, and found its force constants by perturbation theory, at 300 eV and Γ. They were interpolated to 4×4×4 wavevectors, with the long-ranged forces of the Born charges. A mode's diffusivity sums its couplings to the others by the heat flux, and we gave that sum's delta function a Gaussian's standard deviation of 0.31 meV, which is four spacings of the lower half of the modes. The modes have Bose–Einstein statistics, and the structure is frozen at every temperature. Anharmonicity, the long free paths of sound waves, any electrons' heat and a film's interfaces are left out.", "known_error": "It usually reads low, and it failed its check on changes. For about 35 chalcogenide glasses and films at room temperature, it gave a median of about 0.75 of the measured value, and 0.6 to 1.15 for eight in ten. Most bulk selenides read about 0.7, as did Ge₂Sb₂Te₅, the best-measured film, while one laboratory's films and two Te-rich glasses mostly read high. It followed the changes among bulk Ge–Ga–Se glasses, but among like tellurides it did worse than assuming none. Other temperatures are unchecked, and many such glasses soften or crystallise below 600 K.", "at_300_k_w_per_m_k": 0.113, "along_x_y_and_z_at_300_k_w_per_m_k": [0.139, 0.0918, 0.107], "by_temperature_w_per_m_k": {"100 K": 0.106, "150 K": 0.109, "200 K": 0.111, "250 K": 0.112, "300 K": 0.113, "400 K": 0.113, "500 K": 0.113, "600 K": 0.114}}, "dielectric_response": {"method": "Perturbation theory in r²SCAN+rVV10 by our DFT code, on one shifted k-point, with the ions' part from the harmonic modes at Γ. One soft mode can dominate that part in a cell.", "known_error": "These weren't checked against measurements, and defect levels in a quenched cell's gap can inflate them. In 99 chalcogenide cells the electronic constant was a median 6% above that of a method in VASP, and the static one 9%. In this cell, the program warned that the k-points may be too few for this response.", "electronic_dielectric_constant": 9.77, "static_dielectric_constant": 16.0, "mean_born_charges_e": {"In": 2.59, "Si": 1.79, "Te": -0.99}}, "run_times": ["r²SCAN+rVV10 relaxation, perturbation theory with a field and Allen–Feldman sums in our DFT code (102 atoms): 2,715 s on 16 vCPUs (AMD EPYC)."]}